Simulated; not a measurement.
{"formula": "SrAcOsO6", "space_group": "P-31c", "property": "band gap", "method": {"name": "HSE06, without phonons or spin–orbit coupling", "program": "dft", "known_error": "In our one test on a magnet of a 4d or 5d metal HSE06's gap was about 2 eV wider than the measured one, and in 44 magnetic insulators of 3d metals it missed by 0.7 eV on average."}, "notes": ["The least direct gap is taken within one spin.", "HSE06's band edges were sought on its k-mesh, at points where the ground state's bands lie at or near their edges, and where its own levels pointed to a narrower gap. So a place that symmetry doesn't fix is usually taken from those bands, and is only rough.", "HSE06 with spin–orbit coupling isn't set up here for magnets.", "Spin–orbit coupling, which is left out, may change this gap.", "An atomic sphere holds only a third to three quarters of a 4d or 5d ion's spin.", "Coordinates of k are in the reciprocal axes of the conventional cell.", "The remaining notes are on the crystal's structure and ground state.", "Without a U, r²SCAN can turn an insulating oxide or halide with moments into a metal.", "The magnetic orders were compared without spin–orbit coupling, which is strong on Os, and can change which is lowest.", "r²SCAN can give a metal moments that are too large, or that the real one lacks, and can choose the wrong order."], "caution": "Some of these results are doubtful; see the notes after them.", "structure": {"cell": {"a": 5.964, "c": 9.061}, "sites": [["Sr", "2b", 0, 0, 0], ["Ac", "2c", "1/3", "2/3", 0.25], ["Os", "2d", "2/3", "1/3", 0.25], ["O", "12i", 0.074, 0.4009, 0.634]], "relaxed_in": "r²SCAN", "starting_structure": "a calculated one from the Alexandria database"}, "values": {"band_gap_eV": 1.02, "gap_type": "indirect", "valence_top_at": "near k = (0.38, 0.24, 0.17)", "conduction_bottom_at": "M", "least_direct_gap_eV": 1.08, "least_direct_gap_at": "near k = (0.38, 0.24, 0)", "band_gap_with_spin_orbit_eV": null, "sizes_of_the_largest_moments_within_atomic_spheres_μB": {"Os": 0.43}}, "ground_state": {"method": "r²SCAN", "program": "dft", "energy_above_hull_meV_per_atom": 97, "band_gap_eV": 0.0, "band_gap_with_spin_orbit_eV": 0.0, "magnetic_order": "ferromagnetic"}, "notes_on_the_results": {"notes": ["At their nearest, the two edges' k-points lie 0.28 Å⁻¹ apart.", "Both edges belong to the majority spin.", "HSE06 can hold up moments and open a false gap in a compound of a 4d or 5d metal that is really a metal, as many ruthenates and molybdates are.", "The structure was relaxed as a metal's, since r²SCAN leaves it no gap.", "The remaining notes are on the crystal's structure and ground state.", "The Os ions lie on a symmetry axis and, by a rough count from the net moment, may have their d level partly filled. Uniform strains that split it led to no clearly lower state, but no run started from a Jahn–Teller distortion that alternates from ion to ion. So r²SCAN could have missed a gap that needs such a distortion, or an order of the orbitals or charges."]}, "run_times": {"this_property": ["HSE06 single point with band energies, 3 runs (18 atoms, 24 k-points, spin-polarised): from 62 s (bands at 5 k-points) to 93 s (bands at 15 k-points) on 32 vCPUs (Intel Xeon), summing to 3.9 min."]}}